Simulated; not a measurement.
{"formula": "FrEuCl3", "space_group": "P4/mbm", "property": "band gap", "method": {"name": "HSE06, without phonons or spin–orbit coupling, but for the values that name the coupling", "program": "our DFT code", "known_error": "In our tests on three rock-salt chalcogenides of divalent europium, HSE06's gap was 1 to 1.5 eV narrower than the measured one, and we have no test on its other compounds."}, "notes": ["With divalent europium this gap depends on the code: VASP's is usually about 0.3 eV narrower than our DFT code's.", "That is with the moments along c, and is only an estimate, since a magnet's band edges may be other states in the two methods.", "The remaining notes are on the crystal's structure and ground state.", "Nearly all the compounds of Fr from which the hull is built are copies of like elements' compounds, so a missing competing phase is likelier than usual.", "r²SCAN can make the volume of a compound of divalent Eu 5% too small.", "r²SCAN puts europium's filled 4f states too high, so the real gap may be much wider than r²SCAN's.", "r²SCAN+rVV10 can choose the wrong magnetic order, or give one to a crystal that really has none."], "values": {"band_gap_eV": 2.91, "gap_type": "direct", "valence_top_at": "Γ", "conduction_bottom_at": "Γ", "least_direct_gap_eV": 2.91, "band_gap_with_spin_orbit_eV": 2.61}, "structure": {"cell": {"a": 7.832, "c": 5.655}, "sites": [["Fr", "2c", 0, 0.5, 0.5], ["Eu", "2a", 0, 0, 0], ["Cl", "2b", 0, 0, 0.5], ["Cl", "4g", 0.2066, 0.7066, 0]], "relaxed_in": "r²SCAN+rVV10", "starting_structure": "a guess, made by putting other elements into another crystal's structure, with its cell estimated from like compounds, by learned potentials and a fit to DFT's volumes"}, "ground_state": {"method": "r²SCAN+rVV10", "program": "our DFT code", "energy_above_hull_meV_per_atom": 0, "band_gap_eV": 0.96, "band_gap_with_spin_orbit_eV": 0.66, "magnetic_order": "ferromagnetic"}, "notes_on_the_results": {"notes": ["Both edges belong to the majority spin.", "The gap with spin–orbit coupling is HSE06's, less the 0.30 eV that the coupling takes from the gap in r²SCAN+rVV10 on this structure."]}, "run_times": {"this_property": ["Our DFT code, HSE06 single point with band energies (10 atoms, 36 k-points, bands at 5 k-points, spin-polarised): 30 s on 32 vCPUs (Intel Xeon)."]}}